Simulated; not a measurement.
{"formula": "Ba2YInTe5", "space_group": "Cmc2_1", "property": "an insulator's quasiparticle gap, as photoemission measures it", "method": {"name": "G₀W₀, starting from the crystal as relaxed in r²SCAN+rVV10", "program": "dft", "settings": {"start": "HSE06"}, "as_run": ["G₀W₀ from HSE06, by the DFT code, on the structure that r²SCAN+rVV10 relaxed in the DFT code, with the screening's full dependence on frequency and without spin–orbit coupling or phonons."], "by_quantity": ["band gap, least direct gap: G₀W₀ from HSE06"], "in_general": "One step of many-body perturbation theory corrects a starting functional's band edges for screened exchange and correlation. Excitons, phonons and spin–orbit coupling, which usually lower absorption edges, are left out. Started from r²SCAN it averaged 0.1 eV above 24 simple solids' measured gaps, and started from HSE06 0.3, scattering by 0.2. From r²SCAN, shallow filled d levels left gaps too narrow, by 1.4 eV in CuCl and 0.5 in ZnO, probably partly because our basis is incomplete. The DFT code calculates the quasiparticle levels. Our own scripts extrapolate them in plane waves and k-points, interpolate the corrections onto the crystal's denser bands, and for heavy atoms may estimate spin–orbit coupling from its effect in r²SCAN."}, "notes": ["G₀W₀ from HSE06, by the DFT code, on the structure that r²SCAN+rVV10 relaxed in the DFT code, with the screening's full dependence on frequency and without spin–orbit coupling or phonons."], "values": {"band_gap_by_G₀W₀_from_HSE06_in_eV": 1.9, "least_direct_gap_by_G₀W₀_from_HSE06_in_eV": 1.9, "excess_of_the_least_direct_gap_over_the_band_gap_by_G₀W₀_from_HSE06_in_eV": 0}, "structure": {"cell": {"a": 4.545, "b": 20.228, "c": 14.189}, "sites": [["Ba", "4a", 0, 0.1191, 0], ["Ba", "4a", 0, 0.1304, 0.3663], ["Y", "4a", 0, 0.2088, 0.6642], ["In", "4a", 0, 0.444, 0.249], ["Te", "4a", 0, 0.049, 0.6316], ["Te", "4a", 0, 0.2922, 0.0207], ["Te", "4a", 0, 0.3097, 0.3174], ["Te", "4a", 0, 0.3563, 0.681], ["Te", "4a", 0, 0.4956, 0.921]], "relaxed_in": "r²SCAN+rVV10", "starting_structure": "a measured one from the Crystallography Open Database"}, "notes_on_the_results": {"notes": ["Band gap by G₀W₀: 1.90 eV, direct, at Γ.", "In HSE06, G₀W₀'s two edge states lie 1.41 eV apart. With bare exact exchange in place of HSE06's exchange and correlation they would lie 6.3 eV apart, so screening takes back 4.4 eV. The quasiparticles' weights Z are 0.78 at the top and 0.80 at the bottom.", "Convergence: 10 k-points, with the screening and the empty bands cut off at 100 eV, give an unconverged 1.81 eV. Extrapolating the mesh, from 5 and 10 points, changes that by +0.04 eV. Extrapolating the basis, by runs with harder PAW files and cutoffs of up to 260 eV on a coarser mesh, from r²SCAN, and by a remainder that is fitted to higher cutoffs in small cells, changes it by +0.05 eV. The numerical error is about ±0.06 eV, mostly from the basis.", "Spin–orbit coupling narrows r²SCAN's gap by 0.23 eV."], "on_the_method": {"caveats": ["The numerical error is about ±0.06 eV, mostly from the basis."], "uncertainty_of_the_calculation": {"band gap": "0.06 eV"}}}, "run_times": {"this_calculation": ["G₀W₀@HSE06 quasiparticle energies with their ground state (18 atoms, 5 k-points, 1,605 bands, 100 eV screening cutoff): 1.9 min on 16 vCPUs (AMD EPYC).", "G₀W₀@HSE06 quasiparticle energies with their ground state (18 atoms, 10 k-points, 1,605 bands, 100 eV screening cutoff): 3.3 min on 60 vCPUs (AMD EPYC).", "G₀W₀@r²SCAN quasiparticle energies with their ground state (18 atoms, 3 k-points, 1,605 bands, 100 eV screening cutoff): 2.5 min on 4 vCPUs (AMD EPYC).", "G₀W₀@r²SCAN quasiparticle energies with their ground state (18 atoms, 3 k-points, 1,725 bands, 105 eV screening cutoff): 70 s on 16 vCPUs (Intel Xeon).", "G₀W₀@r²SCAN quasiparticle energies with their ground state, 2 runs (18 atoms, 3 k-points): 2.5 min (3,271 bands, 165 eV screening cutoff) and 11 min (6,341 bands, 260 eV screening cutoff) on 60 vCPUs (AMD EPYC).", "r²SCAN+rVV10 single point with band energies (18 atoms, 20 k-points, bands at 1 k-point): 19 s on 4 vCPUs (AMD EPYC).", "r²SCAN single point, 2 runs (18 atoms): 39 s (20 k-points) and 40 s (81 k-points) on 4 vCPUs.", "r²SCAN single point with band energies, 3 runs (18 atoms, 20 k-points): from 23 s (bands at 1 k-point) to 62 s (bands at 4 k-points) on 4 vCPUs, summing to 2.1 min.", "r²SCAN+SOC single point with band energies (18 atoms, 20 k-points, with a search for the band edges over many further k-points): 3.0 min on 16 vCPUs (Intel Xeon).", "Together these used 19 vCPU-hours."]}}